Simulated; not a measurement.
{"formula": "TlIrTeO6", "space_group": "Imma", "property": "magnetic ground state among collinear orders", "method": {"name": "r²SCAN", "program": "The DFT code, and the DFT code for spin–orbit coupling, in r²SCAN's locally collinear form", "known_error": "On insulators without a U in our tests, it told rightly whether a magnet has a net moment or is an antiferromagnet in 124 of 135, missed measured ordered moments by 0.4 μB on average, and gave an order to 9 of 22 that really have none. Its competing phases and elements may have used any of our builds. Put on one zero, their energies agreed within 0.13 meV per atom in nine of ten, but about one magnetic run in fifty ended in another state."}, "notes": ["The moments are spins alone, and a site's is that within a sphere whose radius is about 0.4 of its atom's shortest bond. That holds only a third to three quarters of a 4d or 5d ion's spin.", "A label such as O3 counts that element's sites, in the structure's order.", "The values with spin–orbit coupling rest on a further run, with no atom moved and the spins started along c. All the others leave it out.", "The magnetic orders were compared without spin–orbit coupling, which is strong on Ir, and can change which is lowest."], "caution": "Some of these results are doubtful; see the notes after them.", "values": {"magnetic_order": "antiferromagnetic", "kind_of_order_is_decided_in_this_method": true, "net_moment_μB_per_formula_unit": 0.0, "site_moments_μB": {"Ir": [0.67, -0.67], "O3": [0.07, -0.07]}, "with_spin_orbit": {"sizes_of_spin_moments_μB": {"Ir": 0.59}, "net_spin_moment_μB_per_formula_unit": 0.07}, "without_it_on_the_same_k_points": {"sizes_of_spin_moments_μB": {"Ir": 0.68}, "net_spin_moment_μB_per_formula_unit": 0.0}, "list_of_orders": [{"order": "the ground state's order (spins opposed in all of the Ir–Ir pairs at 3.52 Å, all at 6.21 Å and none at 7.23 Å)", "energy_meV_per_magnetic_atom": -48}, {"order": "spins opposed in all of the Ir–Ir pairs at 3.52 Å, half at 6.21 Å and all at 7.23 Å", "energy_meV_per_magnetic_atom": -47}, {"order": "spins opposed in all of the Ir–Ir pairs at 3.52 Å, none at 6.21 Å and none at 7.23 Å", "energy_meV_per_magnetic_atom": -45}, {"order": "spins opposed in half of the Ir–Ir pairs at 3.52 Å, half at 6.21 Å and none at 7.23 Å", "energy_meV_per_magnetic_atom": -16.7}, {"order": "parallel spins (0.5 μB on Ir)", "energy_meV_per_magnetic_atom": 0}]}, "structure": {"cell": {"a": 7.044, "b": 7.229, "c": 10.071}, "sites": [["Tl", "4e", 0, 0.25, 0.6204], ["Ir", "4c", 0.25, 0.25, 0.25], ["Te", "4a", 0, 0, 0], ["O", "4e", 0, 0.25, 0.3203], ["O", "4e", 0, 0.25, 0.9299], ["O", "16j", 0.2002, 0.0469, 0.1251]], "relaxed_in": "r²SCAN", "starting_structure": "a calculated one from the Alexandria database"}, "ground_state": {"method": "r²SCAN", "program": "The DFT code, and the DFT code for spin–orbit coupling, in r²SCAN's locally collinear form", "energy_above_hull_meV_per_atom": 44}, "notes_on_the_results": {"notes": ["By their coarse meshes of k-points, the list's energies can be several meV off.", "Spins are opposed in all of the Ir–Ir pairs at 3.52 Å. The spins form alternating (101) layers, 2.9 Å apart.", "This is the lowest state found from ten collinear starts. The list's distances and energies, per Ir, are from rougher runs with fewer k-points, on the structure relaxed from parallel spins. With the two compared states relaxed and with the full k-points, this state lies 49 meV per Ir below parallel spins. The list leaves out further states, from −16.6 up. In the list, the state at 0 is a metal.", "Without a U, the gap in r²SCAN of a compound with moments on an open d shell can be several times too narrow.", "The two runs' gaps are 0.31 eV with the coupling and 0.29 eV without it. The gap with the coupling is given as it stands, so its difference from the ground state's own gap includes the change of PAW data.", "With spin–orbit coupling, Ir's spin density can point many ways within each atom, and r²SCAN has no unique form for that. The run with it takes the locally collinear form, which follows the spin's direction at each point. The gap and Ir's spin can depend strongly on that choice, and on the code. The projected form, which is the DFT code's default and takes only the spin along one axis, tends to give narrower gaps, and the multicollinear form wider ones. None is known to be the most accurate.", "The integral of the spin density's size, whatever its direction, is 1.33 μB per formula unit with the coupling and 1.45 without it."]}}